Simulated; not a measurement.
{"formula": "Mg14CoAlO16", "space_group": "Pmmm", "property": "band gap and magnetic moments under pressure", "method": {"name": "r²SCAN+U (U = 2.3 eV on Co), from cells of slightly less and more volume with the shape and atoms relaxed, at 0 K", "program": "dft", "known_error": "In our tests of r²SCAN on nine mostly stiff crystals without moments, the gap's dE/d ln V was on average 1.0 eV from the measured one and its dE/dP 7 meV per GPa, though a soft crystal's error per GPa can be many times that, and those tests say nothing of a magnet's slopes."}, "notes": ["The remaining notes are on the crystal's structure and ground state.", "In our tests on oxides, the gap in r²SCAN with a U missed measured ones by 0.5 eV on average, and was about as often too wide as too narrow.", "r²SCAN+U can choose the wrong magnetic order, or give one to a crystal that really has none."], "caution": "The crystal's structure or ground state is in some doubt; see the notes after the results.", "values": {"gap_slope_with_pressure_meV_per_GPa": 40.3, "gap_slope_with_log_volume_eV": -6.8, "least_direct_gap_slope_with_log_volume_eV": null, "log_moment_slope_with_log_volume": -0.01, "hydrostatic_bulk_modulus_GPa": 169}, "structure": {"cell": {"a": 4.193, "b": 8.397, "c": 8.416}, "sites": [["Mg", "1a", 0, 0, 0], ["Mg", "1c", 0, 0, 0.5], ["Mg", "2o", 0.5, 0.2537, 0], ["Mg", "2p", 0.5, 0.2504, 0.5], ["Mg", "2s", 0.5, 0, 0.2479], ["Mg", "2t", 0.5, 0.5, 0.2434], ["Mg", "4u", 0, 0.2522, 0.2448], ["Co", "1e", 0, 0.5, 0], ["Al", "1g", 0, 0.5, 0.5], ["O", "1b", 0.5, 0, 0], ["O", "1d", 0.5, 0, 0.5], ["O", "1f", 0.5, 0.5, 0], ["O", "1h", 0.5, 0.5, 0.5], ["O", "2m", 0, 0.2384, 0], ["O", "2n", 0, 0.2644, 0.5], ["O", "2q", 0, 0, 0.2559], ["O", "2r", 0, 0.5, 0.2811], ["O", "4v", 0.5, 0.2512, 0.2511]], "relaxed_in": "r²SCAN+U (U = 2.3 eV on Co)", "starting_structure": "a calculated one from the Materials Project"}, "ground_state": {"method": "r²SCAN+U", "program": "dft", "energy_above_hull_meV_per_atom": 62, "band_gap_eV": 1.73, "magnetic_order": "antiferromagnetic"}, "notes_on_the_results": {"notes": ["With 2% less and more volume (steps of 0.02 in ln V), and the shape and atoms relaxed, in the same magnetic order, the pressure changes by +3.52 and −3.23 GPa, which is a bulk modulus of 169 GPa. Each 1% of volume changes a by 0.33%, b by 0.34% and c by 0.33%.", "The r²SCAN+U gap changes by +138 meV when squeezed and by −134 meV when stretched, so dE/d ln V is −6.80 eV and dE/dP is 40.3 meV per GPa.", "The least direct gap is given no slope, since the cell folds the bands of a smaller one.", "The integral of the spin density's size, which is 0.06 μB per atom, changes by +0.02% when squeezed and by −0.02% when stretched, so d ln m/d ln V is −0.01.", "The remaining notes are on the crystal's structure and ground state.", "The lowest calculated mixture of competing phases rests on the fitted energy of Co, with which that metal's compounds are usually off by 0.1 eV for each of its atoms, and seldom by over 0.3. Alloys and other metal-rich compounds of Co are left out in r²SCAN+U, and one of them might lower the mixture."]}, "run_times": {"this_property": ["r²SCAN+U relaxation in a fixed cell, 6 runs (64 atoms, 96 k-points, spin-polarised): from 68 s (3 steps) to 2.5 min (4 steps) on 16 vCPUs (Intel Xeon), summing to 11 min.", "r²SCAN+U single point with band energies, 3 runs (64 atoms, 96 k-points, bands at 12 k-points, spin-polarised): 48 to 93 s each on 16 vCPUs (Intel Xeon), summing to 3.4 min.", "Together these used 3.9 vCPU-hours."]}}